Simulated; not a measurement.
{"formula": "BiI", "space_group": "C2/m", "property": "refractive index and optical absorption", "method": {"name": "r²SCAN+rVV10 by independent particles, moved to HSE06's gap, without excitons, local fields, phonons or spin–orbit coupling", "program": "dft", "known_error": "In our test on PbTe, whose gap spin–orbit coupling nearly closes, this method falsely made it a solar cell of 28% efficiency."}, "notes": ["Local fields would lower the index and the absorption most for light polarised perpendicular to its chains. If p, d or f levels of Bi and I form a band edge, spin–orbit coupling mixes them, which can brighten a weak or forbidden transition, though not one that parity forbids, and can shrink the spread between polarisations.", "The onsets share the error of HSE06's gap. In our tests on 56 compounds of Tl, Pb or Bi, HSE06 without spin–orbit coupling missed the measured gap by 0.5 eV on average, and was usually too wide.", "Coordinates of k are in the reciprocal axes of the conventional cell.", "The remaining notes are on the crystal's structure and ground state.", "Without spin–orbit coupling, the gap in r²SCAN+rVV10 of a compound of Pb, Bi or Po can be far wider than the real one, as it is in PbTe and Bi₂Te₃.", "With spin–orbit coupling a gap in r²SCAN+rVV10 is usually too narrow, so it needn't be nearer the real one than the gap without."], "caution": "Some of these results are doubtful; see the notes after them.", "values": {"refractive_index_at_long_wavelengths": 3.14, "electronic_permittivity": 9.88, "refractive_index_at_589_nm": 3.84, "refractive_index_at_589_nm_by_polarisation": {"at 8° from a": 3.65, "along b": 3.88, "nearly perpendicular to the ab plane": 4.0}, "birefringence_at_long_wavelengths": 0.304, "birefringence_at_589_nm": 0.349, "abbe_number": null, "onset_of_direct_absorption_at_1_per_μm_eV": 1.28, "onset_above_band_gap_eV": 0.11, "onset_of_direct_absorption_at_10_per_μm_eV": 1.99, "direct_absorption_at_589_nm_per_μm": 12, "efficiency_of_an_ideal_solar_cell_0.5_μm_thick_by_direct_absorption_percent": 28.1}, "structure": {"cell": {"a": 14.649, "b": 4.369, "c": 20.163, "beta": 93.28}, "sites": [["Bi", "4i", -0.0003, 0, 0.1047], ["Bi", "4i", 0.0516, 0, 0.2538], ["Bi", "4i", 0.2595, 0, 0.6054], ["Bi", "4i", 0.3067, 0, 0.7551], ["I", "4i", 0.1047, 0, 0.4392], ["I", "4i", 0.3627, 0, 0.147], ["I", "4i", 0.3645, 0, 0.9405], ["I", "4i", 0.3835, 0, 0.3663]], "relaxed_in": "r²SCAN+rVV10", "starting_structure": "a measured one from the Crystallography Open Database"}, "ground_state": {"method": "r²SCAN+rVV10", "program": "dft", "energy_above_hull_meV_per_atom": 13, "magnetic_order": "none"}, "notes_on_the_results": {"notes": ["Spin–orbit coupling takes much of HSE06's gap, so this spectrum, which lacks it, may be far from the real one.", "Every transition is moved up by 0.26 eV, which makes the least direct gap 1.17 eV, as in HSE06. That is also its band gap.", "The transition across r²SCAN+rVV10's least direct gap, at the zone-boundary point k = (1, 0, −0.5), is forbidden or nearly so: its Kane energy 2|p|²/m is under 0.01 eV. The first transition at that point whose mean Kane energy is 1 eV or more lies 0.10 eV higher.", "Some polarisation reaches 1 per μm at 1.23 eV, and at 1.70 eV all of them do, a spread of 0.47 eV. The first polarisation lies at 5° from a and the last nearly perpendicular to the ab plane, 89° apart.", "Up to 8 eV, the mean ε₂, smoothed by 0.1 eV, has a peak of 19 at 4.0 eV.", "Light of 589 nm lies above the direct gap, so the index there is the real part of a complex one, which we haven't tested and which can change fast with the wavelength. The mean index doesn't rise from 656 nm to 486, where it is 3.82 and 3.74, so it has no Abbe number.", "Sunlight (AM1.5G) offers 41.6 mA/cm² above the band gap of 1.17 eV, of which a film 500 nm thick on a mirror, with no reflection at its front, absorbs 35.0. With only the radiative loss of a perfect absorber with that gap, a film's efficiency would be 28.1%.", "Spin–orbit coupling, which is left out, leaves little or no band gap, and may move the onsets too. A solar cell's efficiency could be far from this one."]}, "run_times": {"this_property": ["HSE06 single point with band energies (16 atoms, 24 k-points, bands at 3 k-points): 36 s on 32 vCPUs (AMD EPYC).", "r²SCAN+rVV10 single point with independent-particle optics (16 atoms, 54 k-points, 235 bands, k·p interpolation between the k-points): 53 s on 16 vCPUs (AMD EPYC).", "r²SCAN+rVV10 single point with independent-particle optics (16 atoms, 54 k-points, 1 k-point for the optics, 29 empty bands): 24 s on 16 vCPUs (AMD EPYC).", "Together these used 40 vCPU-minutes."]}}